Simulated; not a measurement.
{"formula": "YBiS3", "space_group": "P2_1/m", "property": "phonon spectrum", "method": {"name": "harmonic phonons by finite displacements in r²SCAN+rVV10", "program": "The DFT code for the forces and phonopy 4.13 for the interpolation, with our own scripts for the force constants and sums", "known_error": "In our tests of r²SCAN on insulators without moments, the highest optical frequency at Γ, without any longitudinal shift, was typically 1.3% from the measured one (91 crystals) and the entropy at 298 K 1.2% (62), with nine in ten within about 6 and 4%, but one soft polar mode was 30% too low."}, "notes": ["The force constants are from frozen waves at 8 distinct wavevectors, on a superlattice that is at least 7 Å across.", "The LO–TO splitting is from Born charges and ε∞ found by perturbation theory with r²SCAN.", "The optical frequencies at Γ are without the shift of the longitudinal modes.", "The sums over the modes are given whether or not the crystal survives to each temperature, and leave out anharmonicity and thermal expansion.", "An instability between the calculated wavevectors could be missed, as could a weak one to a uniform strain.", "The Debye temperature is that of a Debye spectrum with the same mean frequency, and can lie far from the usual one, which rests on the sound waves.", "The dispersion's lines are in the reciprocal axes of the conventional cell, and run from Γ up to the wave that doubles the primitive cell. A point with * is interpolated, which is least sure for the lowest branches, and can make a real mode imaginary. At ζ = 0 the longitudinal modes have their shift for that direction. On a superlattice under 10 Å across, a low mode with * can be off by half or more, as one was in our test of HfVGe.", "Wavevectors q are in the reciprocal axes of the conventional cell.", "The vibrations are calculated without spin–orbit coupling, which can shift them with such heavy atoms.", "The remaining notes are on the crystal's structure and ground state.", "Without spin–orbit coupling, the gap in r²SCAN+rVV10 of a compound of Pb, Bi or Po can be far wider than the real one, as it is in PbTe and Bi₂Te₃.", "With spin–orbit coupling a gap in r²SCAN+rVV10 is usually too narrow, so it needn't be nearer the real one than the gap without."], "caution": "Some of these results are doubtful; see the notes after them.", "values": {"has_imaginary_modes": false, "highest_frequency_cm-1": 319, "optical_frequencies_at_gamma_cm-1": [46, 54, 56, 69, 74, 85, 114, 121, 128, 169, 186, 192, 200, 220, 220, 222, 226, 230, 233, 235, 246, 252, 259, 275, 275, 279, 291], "highest_longitudinal_frequency_at_gamma_cm-1": 319, "frequencies_at_zone_boundary_cm-1": {"q = (0, 0, 1/2)": [20, 22, 33, 43, 52, 53, 70, 71, 83, 112, 120, 131, 173, 183, 194, 199, 219, 221, 225, 229, 230, 232, 233, 248, 258, 268, 271, 277, 289, 305], "q = (1/2, 0, 1/2)": [34, 43, 45, 45, 59, 69, 76, 79, 81, 113, 116, 121, 175, 179, 189, 196, 202, 218, 227, 230, 232, 238, 243, 250, 256, 265, 277, 292, 294, 305], "q = (1/2, 0, 0)": [43, 43, 45, 46, 64, 67, 75, 81, 82, 110, 115, 117, 175, 178, 187, 200, 206, 222, 227, 229, 231, 232, 246, 247, 259, 269, 279, 285, 296, 316], "q = (1/2, 1/2, 0)": [55, 55, 62, 62, 75, 75, 85, 85, 118, 118, 156, 156, 186, 186, 206, 206, 213, 213, 229, 229, 232, 232, 238, 238, 253, 253, 274, 274, 282, 282], "q = (0, 1/2, 1/2)": [56, 56, 68, 68, 84, 84, 91, 91, 115, 115, 155, 155, 173, 173, 201, 201, 217, 217, 228, 228, 239, 239, 246, 246, 259, 259, 271, 271, 276, 276], "q = (1/2, 1/2, 1/2)": [57, 57, 62, 62, 74, 74, 85, 85, 117, 117, 156, 156, 189, 189, 208, 208, 213, 213, 222, 222, 235, 235, 237, 237, 258, 258, 267, 267, 285, 285], "q = (0, 1/2, 0)": [57, 57, 68, 68, 82, 82, 90, 90, 116, 116, 157, 157, 172, 172, 203, 203, 214, 214, 231, 231, 238, 238, 245, 245, 258, 258, 272, 272, 277, 277]}, "dispersion_cm-1": {"(ζ, 0, 0)": {"ζ = 0": [0, 0, 0, 46, 54, 56, 69, 74, 85, 114, 121, 137, 169, 186, 200, 213, 220, 220, 226, 230, 233, 235, 238, 252, 259, 275, 275, 277, 291, 319], "ζ = 1/4*": [23, 27, 45, 46, 56, 64, 68, 73, 84, 112, 118, 130, 171, 183, 193, 207, 218, 222, 226, 226, 229, 232, 242, 251, 259, 272, 278, 282, 294, 318], "ζ = 1/2": [43, 43, 45, 46, 64, 67, 75, 81, 82, 110, 115, 117, 175, 178, 187, 200, 206, 222, 227, 229, 231, 232, 246, 247, 259, 269, 279, 285, 296, 316]}, "(0, ζ, 0)": {"ζ = 0": [0, 0, 0, 46, 54, 56, 74, 74, 85, 114, 121, 128, 186, 192, 200, 208, 220, 222, 222, 226, 233, 235, 246, 252, 259, 275, 275, 279, 291, 309], "ζ = 1/4*": [41, 45, 52, 62, 70, 75, 80, 104, 116, 121, 126, 138, 180, 190, 204, 211, 219, 223, 225, 234, 235, 237, 243, 248, 251, 261, 265, 273, 275, 301], "ζ = 1/2": [57, 57, 68, 68, 82, 82, 90, 90, 116, 116, 157, 157, 172, 172, 203, 203, 214, 214, 231, 231, 238, 238, 245, 245, 258, 258, 272, 272, 277, 277]}, "(0, 0, ζ)": {"ζ = 0": [0, 0, 0, 46, 54, 56, 69, 74, 85, 114, 121, 129, 169, 186, 192, 200, 220, 220, 222, 226, 230, 233, 235, 248, 259, 263, 275, 278, 291, 304], "ζ = 1/4*": [14, 15, 22, 45, 54, 54, 69, 72, 84, 113, 120, 130, 171, 185, 193, 200, 219, 221, 226, 226, 230, 233, 235, 247, 259, 266, 271, 279, 290, 304], "ζ = 1/2": [20, 22, 33, 43, 52, 53, 70, 71, 83, 112, 120, 131, 173, 183, 194, 199, 219, 221, 225, 229, 230, 232, 233, 248, 258, 268, 271, 277, 289, 305]}}, "density_of_states": {"bin_width_cm-1": 20, "percent_of_modes": [0, 2, 9, 10, 6, 7, 3, 3, 3, 5, 11, 15, 12, 9, 4, 1]}, "mean_frequency_cm-1": 176, "mean_frequency_by_element_cm-1": {"Y": 141, "Bi": 81, "S": 219}, "debye_temperature_of_the_mean_frequency_K": 337, "widest_gap_cm-1": 12, "branch_groups": [{"branches": 12, "range_cm-1": [0, 157], "kinetic_energy_percent": {"Bi": 45, "Y": 36, "S": 19}}, {"branches": 18, "range_cm-1": [169, 319], "kinetic_energy_percent": {"S": 87}}], "zero_point_energy_meV_per_atom": 32.6, "vibrational_free_energy_meV_per_atom": {"50 K": 32, "100 K": 28, "200 K": 8, "298 K": -22, "600 K": -157, "1000 K": -395}, "vibrational_entropy_J_per_K_mol_atoms": {"50 K": 4.5, "100 K": 12.0, "200 K": 24.9, "298 K": 33.9, "600 K": 50.7, "1000 K": 63.3}, "isochoric_heat_capacity_J_per_K_mol_atoms": {"50 K": 7.2, "100 K": 15.0, "200 K": 21.4, "298 K": 23.2, "600 K": 24.5, "1000 K": 24.8}, "isochoric_specific_heat_at_298_K_J_per_g_K": 0.295, "mean_on_site_force_constant_N_per_m": {"Y": 128, "Bi": 123, "S": 96}, "rms_displacement_along_one_axis_at_298_K_Å": {"Y": 0.1, "Bi": 0.107, "S": 0.104}, "rms_displacement_along_one_axis_at_0_K_Å": {"Y": 0.042, "Bi": 0.036, "S": 0.053}, "rms_displacement_by_axis_at_298_K_Å": {"Y": {"a": 0.094, "b": 0.084, "c": 0.119}, "Bi": {"a": 0.103, "b": 0.098, "c": 0.12}, "S": {"a": 0.104, "b": 0.096, "c": 0.111}}}, "structure": {"cell": {"a": 7.118, "b": 3.995, "c": 9.071, "beta": 90.48}, "sites": [["Y", "2e", 0.0751, 0.25, 0.1959], ["Bi", "2e", 0.4149, 0.25, 0.8017], ["S", "2e", 0.096, 0.25, 0.6577], ["S", "2e", 0.4174, 0.25, 0.3399], ["S", "2e", 0.7824, 0.25, 0.9899]], "relaxed_in": "r²SCAN+rVV10", "starting_structure": "a calculated one from the Alexandria database"}, "ground_state": {"method": "r²SCAN+rVV10", "program": "dft", "energy_above_hull_meV_per_atom": 53, "magnetic_order": "none"}, "notes_on_the_results": {"notes": ["The zone's boundary is listed only where a wave doubles the cell. The softest mode there has 56% of its kinetic energy on Bi, 22% on S and 22% on Y, and moves the atoms mostly along b.", "The displacements are rough, since they rest on long waves that slide layers, chains or molecules past one another."]}, "run_times": {"this_property": ["r²SCAN+rVV10 single point (10 atoms, 96 k-points): 22 s on 4 vCPUs (AMD EPYC).", "r²SCAN+rVV10 single point, 82 runs: from 9 s (10 atoms, 96 k-points) to 18 s (20 atoms, 48 k-points) on 16 vCPUs (AMD EPYC), summing to 19 min.", "r²SCAN DFPT permittivity and Born charges with their ground state (10 atoms, 60 k-points, further k-points of its own for the field's response): 22 s on 16 vCPUs (AMD EPYC).", "phonopy, phonon spectrum and thermal properties from given force constants (10 atoms): 4 s on 4 vCPUs (AMD EPYC).", "phonopy, phonon density of states from given force constants (10 atoms): 3 s on 4 vCPUs (AMD EPYC).", "phonopy, phonon dispersion from given force constants (10 atoms): 2 s on 4 vCPUs (AMD EPYC).", "Together these used 5.1 vCPU-hours."]}}